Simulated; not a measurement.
{"formula": "TiAu", "space_group": "P4/nmm", "property": "relaxed structure and ground state", "method": {"name": "vdW-DF2", "program": "VASP 6.6.1", "in_general": "The crystal is relaxed with density functional theory in VASP, a plane-wave PAW code, using vdW-DF2, a nonlocal van der Waals functional, with spin. DFT starts from a learned potential's guess (PET-MAD or PET-OMat) where that lies near the starting structure, and from the starting structure too where the guess goes far. A few collinear magnetic orders are tried wherever a moment survives, and the relaxation keeps the starting symmetry unless such an order lowers it. All this is at 0 K, for perfectly ordered crystals, without zero-point energy, spin–orbit coupling or a Hubbard U. VASP gives the energies, forces and stresses, and our own optimiser moves the atoms and the cell, with the stress corrected for the finite cutoff."}, "structure": {"origin_choice": 2, "cell": {"a": 3.422, "c": 6.368}, "sites": [["Ti", "2c", 0.25, 0.25, 0.1297], ["Au", "2c", 0.25, 0.25, 0.6486]], "relaxed_in": "vdW-DF2", "starting_structure": "a calculated one from the Materials Project", "before_relaxation": {"space_group": "P4/nmm", "origin_choice": 2, "cell": {"a": 3.322, "c": 6.103}, "sites": [["Ti", "2c", 0.25, 0.25, 0.1355], ["Au", "2c", 0.25, 0.25, 0.6397]]}}, "values": {"volume_Å3_per_atom": 18.64, "density_g_per_cm3": 10.91, "formation_energy_eV_per_atom": -0.393, "band_gap_eV": 0.0, "magnetic_order": "none"}, "notes_on_the_results": {"notes": ["Relaxed TiAu: space group P4/nmm, 4 atoms in the primitive cell, 18.64 Å³ per atom, 10.91 g/cm³", "Neighbours: Ti has 6 Au (4 at 2.80, 1 at 3.06 and 1 at 3.30 Å) and 8 Ti (4 at 2.93 and 4 at 3.42 Å). Au has 6 Ti (4 at 2.80, 1 at 3.06 and 1 at 3.30 Å) and 4 Au at 3.07 Å.", "Formation energy: −0.393 eV per atom, from hcp Ti (space group P6_3/mmc) and fcc Au (space group Fm-3m).", "Magnetism: no moments. No lower state came from starting with parallel spins.", "Band gap (vdW-DF2): none, so it is a metal. The density of states at the Fermi level, averaged over about 0.1 eV, is 0.58 per eV per atom."]}, "run_times": {"this_calculation": ["VASP, vdW-DF2 single point, 3 runs (4 atoms, light settings): from 32 s (64 k-points, spin-polarised) to 43 s (294 k-points, spin-polarised) on 16 vCPUs, summing to 1.9 min.", "The learned potential PET-OMat, finite-difference Hessian to precondition DFT's relaxation, 2 runs (4 atoms): 9 s each on 4 vCPUs (AMD EPYC).", "VASP, vdW-DF2 relaxation, 2 runs (4 atoms, 4 steps): 2.0 min (294 k-points) and 5.1 min (1,440 k-points) on 16 vCPUs.", "VASP, vdW-DF2 single point with band energies (4 atoms, 576 k-points, bands at 160 k-points): 3.1 min on 16 vCPUs (AMD EPYC).", "Together these used 3.2 vCPU-hours."]}}